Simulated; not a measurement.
{"formula": "Ba2OSe", "space_group": "Pmn2_1", "property": "point defect", "of": {"defect": "N on Se's site"}, "method": {"name": "r²SCAN+rVV10 supercell at one k-point, searched from several starting structures in PBEsol, relaxed in VASP, given its energies by single points in our DFT code, corrected for its size, and set against HSE06's band edges", "program": "VASP 6.6.1 for the supercells' structures, with our DFT code for their energies, our DFT code for the band edges and the permittivity, and pydefect 0.10.1 for the correction", "known_error": "Twenty-four acceptors' levels were 0.26 eV from measured ones on average, and mostly too deep; formation energies were 0.5 eV off for Schottky and Frenkel pairs, nearly all in halides, and a like calculation of neutral oxygen vacancies was 0.8 eV off. All those tests but the oxygen vacancies' had VASP's energies for the supercells, and not our DFT code's. The cells weren't relaxed again in our DFT code, which would usually change the energies only slightly. A capture's relaxation and emission peak are more sensitive to that."}, "notes": ["Charges from +1 to −1 were calculated, in a supercell of 48 atoms whose images lie 10.7 Å apart. There, at one mean-value k-point, away from Γ, VASP relaxed eleven defect structures with PBEsol, and then, with r²SCAN+rVV10, the best at each charge that the defect held. A relaxation stops, often at its first step in the second functional, once it is predicted to gain under 4 meV more in the first or 8 meV in the second, and that gain is counted. One that runs out of steps may have up to 50 meV left. The size correction (after Kumagai and Oba) uses a static permittivity of 13 to 22 by axis.", "Each charge's spin was chosen at a k-point that splits degenerate levels, and in PBEsol unless another came close there, so a higher one may be the true one. Only the nearest neighbours are listed, so longer bonds may be left out. HSE06 often makes so wide a gap too narrow, by a few tenths of an eV or, in the widest, by over 2 eV, so levels may lie further from one edge or both than is given, and one just inside the true gap may be missed. The edges' error also passes into the formation energies of charged states, and of those with a shallow or localised carrier.", "The remaining notes are on the crystal's structure and ground state.", "The gap in r²SCAN+rVV10 is typically 20 to 30% too narrow, by our tests."], "caution": "Some of these results are doubtful; see the notes after them.", "values": {"host_band_gap_eV": 2.9, "stable_charges": null, "transition_levels": [{"charges": "+1/0", "above_valence_band_eV": null, "below_conduction_band_eV": null}, {"charges": "0/-1", "above_valence_band_eV": null, "below_conduction_band_eV": null}], "formation_energy_with_fermi_level_at_valence_band_top_eV": {"+1": null, "0": 1.24, "-1": 2.78}, "formation_energy_with_fermi_level_in_mid_gap_eV": null, "growth_for_these_energies": {"favours_the_defect": "most", "chemical_potentials_from_elements_at_0_K_eV": {"N": -1.03, "Se": -4.33}, "in_equilibrium_with": ["the phases into which the crystal would decompose, in its place", "N₂ gas at 1000 K and 1 bar", "solid BaSe from the Materials Project", "solid Ba₁₂N₇ from our own calculations"]}, "unpaired_electrons": {"+1": null, "0": 1, "-1": 0}, "capture_of_a_carrier": {"charge_before": -1, "captures": "hole", "zero_phonon_line_eV": 1.55, "relaxation_energy_eV": null, "mean_phonon_energy_meV": null, "huang_rhys_factor": null, "classical_barrier_to_nonradiative_capture_eV": null, "emission_peak_if_radiative_eV": null, "emission_width_at_300_K_eV": null}}, "structure": {"cell": {"a": 4.107, "b": 8.483, "c": 6.553}, "sites": [["Ba", "2a", 0, 0.07, 0], ["Ba", "2a", 0, 0.6508, 0.0856], ["O", "2a", 0, 0.1251, 0.6207], ["Se", "2a", 0, 0.6479, 0.5933]], "relaxed_in": "r²SCAN+rVV10", "starting_structure": "a calculated one from the Open Quantum Materials Database"}, "ground_state": {"method": "r²SCAN+rVV10", "program": "our DFT code", "energy_above_hull_meV_per_atom": 104, "magnetic_order": "none"}, "notes_on_the_results": {"notes": ["Aligned by the mean electrostatic potential, HSE06's valence-band top lies 0.37 eV below r²SCAN+rVV10's, and its conduction-band bottom 0.29 eV above r²SCAN+rVV10's, whose gap is 2.24 eV with the supercell's settings. Unless it is said below, a deep level stays put while those edges move, so its depth changes by that edge's shift.", "The formation energies and levels are from single points in our DFT code with r²SCAN+rVV10, at the same k-point, on the structures that VASP relaxed: the perfect cell's and the defect's at charges of +1, 0 and −1. The elements' energies are our DFT code's too, as the chemical potentials are. The structures, the spins, the orbitals that decide which states count and the relaxation that follows a capture are VASP's. So are r²SCAN's own gap and band edges above, and the energy by which the perfect crystal traps a carrier, which therefore compares only roughly with the energies here.", "At a charge of −1, it has 6 Ba at 2.74 to 3.50 Å, where Se had 6 Ba at 3.21 to 3.33 Å. At a charge of 0, with one unpaired electron and 85% of the atoms' spin on one N, it has 5 Ba at 2.68 to 3.30 Å, where Se had 6 Ba at 3.21 to 3.33 Å (of which 1 Ba is now 3.68 Å away), and one Ba atom has moved 0.8 Å towards the defect's site. At a charge of +1, with two unpaired electrons and 91% of the atoms' spin on one N, it has 6 Ba at 3.07 to 3.44 Å, where Se had 6 Ba at 3.21 to 3.33 Å.", "These energies put the crystal 104 meV per atom above its competing phases of other formulas, so it is taken as level with them, which narrows the chemical potentials' range or fixes them.", "At a charge of −1 the defect can capture a hole from the valence-band top, which frees 1.55 eV. The energy that the atoms then give to phonons is too sensitive to the small forces that were left on the initial structure, so it isn't given, and nor is what follows from it. Any error in HSE06's gap passes into these energies. The hole is taken from its band's edge, though by this method it first traps itself in this crystal, by 0.17 eV, which would lower the zero-phonon line by as much.", "N₂ and O₂ are taken as no richer than at 1000 K and 1 bar, and all else is at 0 K. With the Fermi level less than 0.12 eV below the conduction-band bottom its energy is below zero, so it would form until it had pushed the Fermi level back. No growth is in equilibrium with so unstable a crystal. Its own atoms' chemical potentials are on average 0.10 eV higher than those that are used, and one element's may be many times that, which would shift the formation energies, but not the levels.", "With two or more holes, this defect may have a lower structure than the search found, since the atoms around it can then bond or move in more ways than were tried. So the values that this is likeliest to change aren't given, and the others are for the structures that were found.", "The remaining notes are on the crystal's structure and ground state.", "Another structure of this formula, one built by analogy with a form of Ba₂OTe, in space group P4/nmm, lies 75 meV per atom below the crystal."]}, "run_times": {"this_property": ["Our DFT code, r²SCAN single point, 2 runs (8 atoms): 15 s (54 k-points) and 27 s (168 k-points) on 4 vCPUs (Intel Xeon).", "Our DFT code, r²SCAN single point with band energies, 3 runs (8 atoms): from 15 s (54 k-points, bands at 4 k-points) to 45 s (54 k-points, bands at 84 k-points) on 4 vCPUs (Intel Xeon), summing to 77 s.", "Our DFT code, HSE06 single point with band energies (8 atoms, 54 k-points, bands at 4 k-points): 80 s on 16 vCPUs (Intel Xeon).", "Our DFT code, r²SCAN DFPT Γ-point phonons, permittivity and Born charges with their ground state (8 atoms, 72 k-points, further k-points of its own for the field's response): 55 s on 16 vCPUs (Intel Xeon).", "pydefect, finite-size charge corrections, 11 runs: 2 to 3 s each on 4 vCPUs (AMD EPYC), summing to 23 s.", "Our DFT code, r²SCAN+rVV10 single point, 4 runs (48 atoms, 1 k-point): from 50 s to 2.8 min (spin-polarised) on 4 vCPUs (Intel Xeon), summing to 7.2 min.", "Our DFT code, r²SCAN+rVV10 single point with band energies (8 atoms, 108 k-points, bands at 4 k-points): 32 s on 4 vCPUs (Intel Xeon).", "Its runs, timed or not, include those on the perfect crystal, and any on an element, but not those behind its hull of competing phases."]}}